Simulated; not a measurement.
{"formula": "C4H6CuO6", "space_group": "P2_1/c", "property": "orbital make-up of the electronic states", "method": {"name": "r²SCAN+rVV10, with Löwdin's projections of the states", "program": "our DFT code", "known_error": "In our tests on 61 crystals, our DFT code and VASP agreed within 0.05 eV on a centre and 1 point on a share nine times in ten, but another choice of orbitals often changes a share by 10 to 60% of itself, and typically moves a centre by 0.1 eV, or by 0.3 for an early metal's d and 0.7 for a metal's p."}, "notes": ["Our DFT code projects the states on free atoms' orbitals, made orthogonal by Löwdin's method, and our own script averages over energy, so counts and shares are approximate.", "A shell's centre is the mean energy of the middle 80% of its filled states, over all its element's atoms, and its marks are the means around their 10% and 90% points. Its count includes its share of the bonds, so a formally empty shell has one too.", "What a shell has below the lowest energy that is counted, as in the 2s bands of N, O and F, is left out, so its count can be short.", "Energies are from the valence-band top, and states are counted down to −12 eV. A shell may have gaps between its marks, so its centre is a mean and needn't be a level. Weight in a distant band can pull a mark far out, and the centre too.", "The shares of the highest filled and the lowest empty state are means over any states that are degenerate with them. Those within 0.3 eV can differ, since a flatter band nearby can outweigh that state.", "The rest of the states lies in shells that aren't named, such as most elements' outer s, or in no orbital, as between the atoms. Most metals' empty p shells aren't projected on, so their neighbours' counts and shares take in part of that weight.", "The remaining notes are on the crystal's structure and ground state.", "r²SCAN binds monovalent Cu in oxides too weakly against divalent Cu and the metal, by about 0.1 eV for each Cu atom in our test against measurement. So it makes Cu₂O unstable against CuO and Cu, though the real one is stable.", "Without a U, the gap in r²SCAN+rVV10 of a compound with moments on an open d shell can be several times too narrow.", "r²SCAN+rVV10 can choose the wrong magnetic order, or give one to a crystal that really has none."], "caution": "The crystal's structure or ground state is in some doubt; see the notes after the results.", "values": {"filled_shells": {"Cu 3d": {"electrons_per_atom": 9.2, "centre_eV": -1.8, "lower_mark_eV": -4.3, "upper_mark_eV": -0.3}, "H 1s": {"electrons_per_atom": 0.5, "centre_eV": -5.73, "lower_mark_eV": -8.9, "upper_mark_eV": -1.7}, "C 2p": {"electrons_per_atom": 2.2, "centre_eV": -5.89, "lower_mark_eV": -8.2, "upper_mark_eV": -2.2}, "O 2p": {"electrons_per_atom": 4.7, "centre_eV": -4.05, "lower_mark_eV": -8.2, "upper_mark_eV": -1.0}}, "shares_within_0.3_eV_of_the_valence_band_top_percent": {"Cu 3d": 51, "O 2p": 42, "C 2p": 2, "H 1s": 1, "the rest": 5}, "shares_within_0.3_eV_of_the_conduction_band_bottom_percent": {"Cu 3d": 66, "O 2p": 25, "C 2p": 2, "H 1s": 1, "the rest": 6}, "shares_of_the_highest_filled_state_percent": {"Cu 3d": 66, "O 2p": 27, "C 2p": 1, "H 1s": 1, "the rest": 5}, "shares_of_the_lowest_empty_state_percent": {"Cu 3d": 66, "O 2p": 24, "C 2p": 2, "H 1s": 1, "the rest": 7}, "other_spins_edge_below_the_valence_band_top_eV": 0.08, "other_spins_edge_above_the_conduction_band_bottom_eV": 2.86, "top_and_bottom_have_opposite_spins": false}, "structure": {"cell": {"a": 4.889, "b": 8.949, "c": 7.256, "beta": 107.62}, "sites": [["Cu", "2a", 0, 0, 0], ["H", "4e", 0.2565, 0.1395, 0.6138], ["H", "4e", 0.3875, 0.1697, 0.4147], ["H", "4e", 0.5286, 0.125, 0.1409], ["C", "4e", 0.059, 0.7164, 0.1401], ["C", "4e", 0.2457, 0.2144, 0.4923], ["O", "4e", 0.1613, 0.5999, 0.2309], ["O", "4e", 0.2021, 0.6633, 0.6531], ["O", "4e", 0.3226, 0.1368, 0.0543]], "relaxed_in": "r²SCAN+rVV10", "starting_structure": "a measured one from the Crystallography Open Database"}, "ground_state": {"method": "r²SCAN+rVV10", "program": "our DFT code", "energy_above_hull_meV_per_atom": 156, "magnetic_order": "ferromagnetic", "kind_of_order_is_decided_in_this_method": false}, "notes_on_the_results": {"notes": ["The remaining notes are on the crystal's structure and ground state.", "Its volume ends 8% smaller and its cell's c ends 9% shorter than in the measured structure from which it began. The calculation leaves out thermal and zero-point expansion.", "The magnetic order is undecided, since the lowest states are too close to rank with confidence.", "The gap depends on the order: in r²SCAN+rVV10 and on the same k-points, another state, with opposed spins and no net moment, has a gap that is 0.06 eV wider."]}, "run_times": {"this_property": ["Our DFT code, r²SCAN+rVV10 single point with density of states (34 atoms, 72 k-points, 672-point k-mesh for the density of states, spin-polarised): 2.1 min on 16 vCPUs (Intel Xeon)."]}}